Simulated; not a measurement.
{"formula": "CuMgFeF6", "space_group": "P4_2nm", "property": "effective masses", "method": {"name": "r²SCAN+U without spin–orbit coupling or phonons, as the bare bands' conductivity masses, averaged over each edge's carriers at 300 K", "program": "The DFT code and BoltzTraP2 26.3.1"}, "notes": ["A carrier's mass is the harmonic mean over directions.", "The distance to the next band is the least at one k-point, among the states within 0.1 eV of the edge.", "The moments are held in their order, which a real crystal may have lost at 300 K. Another order, even of nearly the same energy, can halve or double a heavy mass.", "These masses can depend strongly on the U, and with the same U two codes differed by a quarter in one of our tests. Real carriers in such a crystal may hop as small polarons, which are left out.", "The remaining notes are on the crystal's structure and ground state.", "r²SCAN+U can choose the wrong magnetic order, or give one to a crystal that really has none."], "caution": "Some of these results are doubtful; see the notes after them.", "structure": {"cell": {"a": 4.622, "c": 9.605}, "sites": [["Cu", "2a", 0, 0, 0], ["Mg", "2a", 0, 0, 0.3345], ["Fe", "2a", 0, 0, 0.6681], ["F", "4c", 0.202, 0.202, 0.4963], ["F", "4c", 0.1976, 0.1976, 0.1752], ["F", "4c", 0.2028, 0.2028, 0.8326]], "relaxed_in": "r²SCAN+U (U = 2.5 eV on Fe)", "starting_structure": "a calculated one from the Alexandria database"}, "values": {"electron_mass_mₑ": 5.6, "electron_masses_by_direction_mₑ": {"in the ab plane": 9.4, "along c": 3.1}, "electron_density_of_states_mass_mₑ": 5.2, "effective_density_of_conduction_states_at_300_K_per_cm3": 2.9e+20, "distance_to_the_next_conduction_band_of_its_spin_eV": 0.07, "hole_mass_mₑ": 12, "hole_masses_by_direction_mₑ": {"in the ab plane": 10, "along c": 20}, "hole_density_of_states_mass_mₑ": 20, "effective_density_of_valence_states_at_300_K_per_cm3": 2.2e+21, "distance_to_the_next_valence_band_of_its_spin_eV": 0.0}, "ground_state": {"method": "r²SCAN+U", "program": "dft", "energy_above_hull_meV_per_atom": 32, "magnetic_order": "antiferromagnetic"}, "notes_on_the_results": {"notes": ["The gap of these bands, 0.30 eV, is well under HSE06's, 1.28, but HSE06 can overstate the gaps of such compounds, so either may be the nearer.", "The real crystal may be a metal, without these band edges.", "The magnetic cell is twice as large as the crystal's primitive cell. That folds the bands, so the next band can be the same one, brought from another wavevector.", "The remaining notes are on the crystal's structure and ground state.", "The crystal has moments on Cu, which has no U, and in our tests on such compounds so narrow a gap in r²SCAN+U was typically a seventh of HSE06's."], "on_the_method": {"known_error": "We have no test on magnets or on bands as narrow as its electrons' and holes', whose masses depend strongly on the functional and the U, and whose real carriers often hop as small polarons."}}, "run_times": {"this_property": ["r²SCAN+U single point with band energies, 6 runs (36 atoms, 100 k-points, spin-polarised): from 21 s (bands at 1 k-point) to 5.6 min (bands at 320 k-points) on 16 vCPUs (AMD EPYC), summing to 16 min.", "BoltzTraP2, band interpolation and Boltzmann transport (36 atoms, 8 bands, 160 irreducible k-points): 5 s on 4 vCPUs (AMD EPYC).", "Together these used 4.4 vCPU-hours."]}}